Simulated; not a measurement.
{"formula": "Co2(AsO4)Cl", "space_group": "P2_1/m", "property": "orbital make-up of the electronic states", "method": {"name": "r²SCAN+U (U = 2.3 eV on Co), with Löwdin's projections of the states", "program": "our DFT code", "known_error": "In our tests on eleven compounds of Cr to Ni, VASP's U, which acts on other orbitals than our DFT code's, gave the d states 1 to 9 points more of the valence edge, in one made the lowest empty state another band's, and moved the d states' centre up by up to 0.4 eV and the anion's p down by up to 0.6 in the five where those were compared, while another choice of orbitals often changes a share by 10 to 60% of itself."}, "notes": ["Our DFT code projects the states on free atoms' orbitals, made orthogonal by Löwdin's method, and our own script averages over energy, so counts and shares are approximate.", "A shell's centre is the mean energy of the middle 80% of its filled states, over all its element's atoms, and its marks are the means around their 10% and 90% points. Its count includes its share of the bonds, so a formally empty shell has one too.", "What a shell has below the lowest energy that is counted, as in the 2s bands of N, O and F, is left out, so its count can be short.", "Energies are from the valence-band top, and states are counted down to −12 eV, or −17 for As 4s. A shell may have gaps between its marks, so its centre is a mean and needn't be a level. Weight in a distant band can pull a mark far out, and the centre too.", "The U lowers the filled states of the shell that it acts on and raises the empty ones, so these figures depend on its size.", "The shares of the highest filled and the lowest empty state are means over any states that are degenerate with them. Those within 0.3 eV can differ, since a flatter band nearby can outweigh that state.", "The rest of the states lies in shells that aren't named, such as most elements' outer s, or in no orbital, as between the atoms. Most metals' empty p shells aren't projected on, so their neighbours' counts and shares take in part of that weight.", "The remaining notes are on the crystal's structure and ground state.", "In our tests on oxides, the gap in r²SCAN with a U missed measured ones by 0.5 eV on average, and was about as often too wide as too narrow.", "r²SCAN+U can choose the wrong magnetic order, or give one to a crystal that really has none."], "caution": "The crystal's structure or ground state is in some doubt; see the notes after the results.", "values": {"filled_shells": {"Co 3d": {"electrons_per_atom": 7.2, "centre_eV": -2.5, "lower_mark_eV": -5.2, "upper_mark_eV": -0.4}, "As 4s": {"electrons_per_atom": 0.5, "centre_eV": -9.22, "lower_mark_eV": -9.6, "upper_mark_eV": -5.6}, "As 4p": {"electrons_per_atom": 1.2, "centre_eV": -5.26, "lower_mark_eV": -6.6, "upper_mark_eV": -2.2}, "O 2p": {"electrons_per_atom": 5.1, "centre_eV": -3.11, "lower_mark_eV": -6.7, "upper_mark_eV": -0.8}, "Cl 3p": {"electrons_per_atom": 5.6, "centre_eV": -2.76, "lower_mark_eV": -4.8, "upper_mark_eV": -0.9}}, "shares_within_0.3_eV_of_the_valence_band_top_percent": {"Co 3d": 59, "O 2p": 32, "Cl 3p": 6, "the rest": 2}, "shares_within_0.3_eV_of_the_conduction_band_bottom_percent": {"Co 3d": 93, "O 2p": 4, "As 4p": 1, "the rest": 2}, "shares_of_the_highest_filled_state_percent": {"Co 3d": 58, "O 2p": 32, "Cl 3p": 8, "the rest": 2}, "shares_of_the_lowest_empty_state_percent": {"Co 3d": 93, "O 2p": 3, "As 4p": 1, "the rest": 2}}, "structure": {"cell": {"a": 4.979, "b": 6.672, "c": 6.791, "beta": 90.77}, "sites": [["Co", "2a", 0, 0, 0], ["Co", "2e", 0.3485, 0.25, 0.2649], ["As", "2e", 0.4928, 0.25, 0.7622], ["O", "2e", 0.2451, 0.25, 0.9396], ["O", "2e", 0.33, 0.25, 0.5494], ["O", "4f", 0.3079, 0.5468, 0.1989], ["Cl", "2e", 0.8352, 0.25, 0.2424]], "relaxed_in": "r²SCAN+U (U = 2.3 eV on Co)", "starting_structure": "a measured one from the Crystallography Open Database"}, "ground_state": {"method": "r²SCAN+U", "program": "our DFT code", "energy_above_hull_meV_per_atom": 0, "magnetic_order": "antiferromagnetic"}, "notes_on_the_results": {"notes": ["The remaining notes are on the crystal's structure and ground state.", "The electrons with a U may settle in several states, and this is the lowest that a search found in this cell."]}, "run_times": {"this_property": ["Our DFT code, r²SCAN+U single point with density of states (32 atoms, 48 k-points, 441-point k-mesh for the density of states, spin-polarised): 4.5 min on 16 vCPUs (AMD EPYC)."]}}